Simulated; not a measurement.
{"film": "amorphous In–Ga–Zn oxide (In:Ga:Zn = 2:1:3)", "defect": "one F in place of an O", "series": "F atoms in place of O in amorphous In–Ga–Zn oxide (In:Ga:Zn = 2:1:3), from site to site", "method": "Plane-wave PAW DFT in our DFT code, at the one k-point (¼, ¼, ¼) and at the film's own fixed lattice. r²SCAN found the structures, with the middle of a smooth cutoff at 330 eV in the searches and then at 540 eV. HSE06, DD-PBE0 and HISS are single points at those structures, at 510 eV. DD-PBE0 has 1/ε∞ = 0.26 of exact exchange, by the film's calculated ε∞, and HISS is a double range-separated hybrid. An even number of electrons was relaxed without spin, and then tested for a lower magnetic state in r²SCAN, but not in the hybrids. \"HSE06, relaxed\" is no single point, but has each structure converged again in HSE06. At each charge DFT relaxed starting structures about the site. Where a first round of those gave a form of the wanted sort, with an even number of electrons, a learned potential proposed more. The lowest form of that sort was taken, which needn't be the lowest in the cell. Where hops were searched, it then settled, step by step, into any lower minimum that it reaches with its charge kept, either over less than 0.2 eV or, if that minimum is no hop away, by a way no higher than its lowest hop. The film wasn't annealed about it. At +1 it's the ion F⁻ at the chosen O's site, or within 2.5 Å of it. At −1, r²SCAN searched for a form that traps two further electrons on metals, of which one lies within 4.2 Å of that site or of the ion. Where there is none, or the level (+1/−1) lies over the conduction edge, it's a shallow donor as far as this search shows, and any such trap is at most metastable. Its starts had the ion at or beside its site, so that form and level are for an ion that has had no time to diffuse away. Parting into a neutral vacancy and a distant ion is often lower, and is estimated apart, where both were calculated. That adds the vacancy's formation energy to that of the added ion that is its cell's lowest in r²SCAN, with no interaction or barrier. Charge 0 wasn't searched, since all three traps of one electron that we tested gave it to the band in a larger cell. A formation energy has the Fermi level at the same method's conduction edge, counts F from ½F₂ and O from ½O₂ at rest, and has Kumagai and Oba's correction for a charge's images. A level (q/q′) is the Fermi level at which those charges' lowest forms tie. Unless they say otherwise, levels are counted from the same method's conduction edge in the perfect cell, with its atoms at rest, so a positive one is in the band. The valence edge is that cell's highest filled level, and a level under it means that the holes would rather be in the band. Two charges' forms may lie at different places, and what is calculated from both then includes the energy of that move. The edges are from a 2×2×2 mesh through Γ. Electrons that spread over more than a quarter of the atoms are the band's, and give no value. Atoms' charges and spins, lengths and harmonic wavenumbers are r²SCAN's, the last with all but the defect's own atoms held. A free energy adds the ideal gases, those atoms' modes and an O₂'s spin states, less the chosen O's three modes for each O of the film that those atoms include or replace, and no other change in the film's vibrations or edges. To see whether the glass itself had relaxed, each of r²SCAN's forms was undone and relaxed, which can miss a gain. A form one hop away wasn't, and may include one. It's the end of a hop that was recorded, and others may end lower. In, Ga and Zn count as bonded to O, F or N within 2.65, 2.35 and 2.5 Å, and to Cl within 0.35 more. Two anions are bonded within 2.1 Å, or 2.3 with Cl. A metal's count of O leaves out an added O₂. Its bond to O is broken or made if it passes that length by 0.15 Å on both sides. Coordinates are in Å from the middle of the defect's anions, or from the O that has most of a lone hole, as are a form's distances to the chosen site and to other forms. The film's change leaves out any atom that is added or taken out, with its bonds.", "film's_making": "The film is modelled by 7 cubic, periodic and stoichiometric cells of 162 atoms, with no surface and no hydrogen of their own. A learned potential cooled each from a melt, at 10 K/ps from 1,900 to 700 K, at no pressure. 3 more of this film's cells were dropped for beginning to crystallise. r²SCAN relaxed the cells to zero pressure, though a cube keeps a shear stress of about 1 GPa, and aged them: it put a vacancy (neutral, and +2) or a proton at each O, or a hydride beside each metal atom, relaxed, undid that and relaxed again, and kept any form that was over 0.04 eV lower with no O–O or metal–metal bond. A wider search can still find lower ones. A sputtered or ALD film isn't made so, and its structure may differ.", "known_errors": "At 30 sites of ten such defects in three compositions, r²SCAN's search was repeated with up to twice the starts and other random shakes. Of their 55 forms, 51 kept their energy within 0.05 eV. The other four differed by 0.3 to 0.5 eV (20 to 35% of r²SCAN's mean gap), two each way, so a search can miss a lower form. The two that fell were among the five traps beside F or Cl, so the level (+1/−1) may well be too high, there by 0.15 eV. In cells four times as large, relaxed again in r²SCAN at the lower cutoff and with no new search, 55 formation energies moved by 0.13 eV, and 39 levels by 0.12 (root mean squares; both about 9% of that gap). Those of charged added O, of two holes and of two trapped electrons moved by up to 0.5. At the same structures, 16 r²SCAN levels differed in VASP by 0.04 eV, and 47 formation energies by 0.08 (root mean squares; 3 and 6% of that gap). From each method's conduction edge, 27 two-electron levels of added O, and of N, F or Cl in an O's place, lay on average 0.60 eV higher in r²SCAN than in the RPA with G₀W₀'s edge, and 0.42 higher in HSE06 (20 and 14% of G₀W₀'s gap). DD-PBE0's and HISS's differed from the RPA's by 2 and 4% of it (root mean squares).", "lab_check": "No energy or level of this defect in an amorphous film was compared with a measurement, so those and their trends with composition are unchecked. In crystals, the enthalpies of making ZnF₂ and GaF₃ from their metals' oxides and F₂, with O₂ given off, were compared with measured ones, at 298 K and with r²SCAN's harmonic modes. HSE06's were 2.5% off (0.05 eV for each F; a root mean square), within our bar of 0.2 eV, r²SCAN's and DD-PBE0's 3%, and HISS's 6%. In crystalline In₂O₃ and ZnO, r²SCAN's search found no form that traps further electrons. That agrees with measured films of In₂O₃ and (Mg,Zn)O, in which F is a shallow donor, though most of their F gives no carrier. HSE06's gap of amorphous InGaZnO₄ is 21% under measured ones, and DD-PBE0's and HISS's are 8 to 9% over.", "cell": {"atoms": "In24 Ga12 Zn36 O90", "side_Å": 12.63, "film's_density_g/cm³": 6.06}, "site": "cell 4, site 109 (GaZn3), an O that was chosen at random, apart from its cell's others", "that_O_in_the_perfect_film": {"its_metals_(and_how_many_O_each_has)": "Ga at 1.87 Å (4 O), Zn at 1.97 Å (4 O), Zn at 2.02 Å (4 O), Zn at 2.20 Å (5 O)", "Bader_charge_e": -1.3, "electron's_potential_energy_over_the_mean_at_O_eV": 0.02, "atoms_within_3.5_Å_of_it_xyz": "O 0.00 0.00 0.00; Ga -0.43 1.73 -0.59; Zn 1.93 -0.25 -0.31; Zn 0.04 -0.46 1.97; Zn -1.78 -0.78 -1.03; O -2.21 1.33 -0.95; O -1.89 -0.52 2.21; O 0.22 3.01 0.52; O 2.62 1.60 -0.53; O 2.18 -0.82 -2.19; O -1.60 -2.71 -0.62; O -1.13 -0.65 -2.93; O 0.18 2.25 -2.29; O 0.59 1.18 2.96; O 0.43 -2.38 2.22; O 2.90 -1.28 1.00; Zn -0.19 -3.28 0.60"}, "cell's_gap_eV": {"r²SCAN": 1.13, "HSE06": 2.23, "DD-PBE0": 3.02, "HISS": 3.15, "HSE06, relaxed": 2.29}, "calculated_static_permittivity_in_the_correction": 14.4, "charges": [{"charge": "+1", "starting_structures": "26", "it_is": "a fluoride ion", "its_anions": [{"atom": "F", "its_metals_(and_how_many_O_each_has)": "Zn at 2.00 Å (3 O), Zn at 2.07 Å (3 O), Zn at 2.19 Å (4 O)", "Bader_charge_e": -0.79}], "from_the_chosen_site_Å": 0.3, "film's_change": {"furthest_move": "Ga by 1.07 Å", "move_over_0.5_Å": "1 Ga", "bonds_made": "1 Ga–O"}, "atoms_within_3.5_Å_xyz": "F 0.00 0.00 0.00; Zn 1.96 0.11 -0.39; Zn 0.04 -0.28 2.05; Zn -1.88 -0.39 -1.06; O -1.91 -0.25 2.02; O -1.66 -2.39 -0.70; O -2.27 1.76 -0.96; Zn -0.25 -3.01 0.50; O 0.41 -2.17 2.14; O 2.82 -0.99 0.92; O -1.15 -0.32 -2.91; O 2.15 -0.55 -2.24; O 0.26 3.11 0.46; Ga -0.89 2.97 -0.90; O 0.57 1.38 2.89; O 2.62 1.89 -0.67", "its_own_atoms'_wavenumbers_cm⁻¹": [344, 281, 162], "formation_energy_eV": {"r²SCAN": -1.45, "HSE06": -1.3, "DD-PBE0": -0.96, "HISS": -0.99, "HSE06, relaxed": -1.23}, "of_which_the_images'_correction_in_r²SCAN_eV": 0.09, "to_add_for_a_free_energy_eV": {"against": "1 bar of F₂ and 0.2 bar of O₂", "100 °C": -0.08}}, {"charge": "−1", "starting_structures": "41, of which 29 shared their charge with a band, or had no bond to hold it", "it_is": "a fluoride ion, with two electrons trapped near it", "its_anions": [{"atom": "F", "its_metals_(and_how_many_O_each_has)": "Zn at 1.98 Å (3 O), Zn at 2.05 Å (3 O), Zn at 2.25 Å (4 O)", "Bader_charge_e": -0.79}], "trapped_electrons": {"of_the_highest_filled_level": "Ga with 3 O has 25% (and gains 0.75 e), In with 5 O has 10% (and gains 0.29 e)", "closest_of_those_metals": "Ga–In at 2.74 Å, against 3.09 in the perfect film"}, "from_the_chosen_site_Å": 0.3, "film's_change": {"furthest_move": "O by 1.70 Å", "move_over_0.5_Å": "3 O and 1 Ga", "bonds_broken": "1 In–O, 1 Ga–O and 2 Zn–O", "bonds_made": "2 In–O, 1 Ga–O and 1 Zn–O"}, "atoms_within_3.5_Å_xyz": "F 0.00 0.00 0.00; Zn 1.93 -0.01 -0.44; Zn 0.06 -0.50 1.99; Zn -1.97 -0.42 -1.00; O -1.84 -0.29 2.18; O -1.98 -2.19 -0.10; O -2.31 1.68 -0.96; O 0.43 -2.41 1.90; O -1.20 -0.41 -2.84; O 0.22 3.05 0.56; Ga -0.90 2.87 -0.84; O 2.13 -0.70 -2.27; O 2.54 1.80 -0.72; O 2.96 -1.10 0.72; Zn -0.41 -3.21 0.36; O 1.56 0.08 3.04", "its_own_atoms'_wavenumbers_cm⁻¹": [354, 278, 163], "trapped_electrons'_Kohn–Sham_level_from_the_conduction_edge_eV": {"r²SCAN": 0.16, "HSE06": -0.28, "DD-PBE0": -0.97, "HISS": -0.68, "HSE06, relaxed": -0.48}, "formation_energy_eV": {"r²SCAN": 0.38, "HSE06": 0.23, "DD-PBE0": -0.1, "HISS": 0.0, "HSE06, relaxed": 0.2}, "of_which_the_images'_correction_in_r²SCAN_eV": 0.09, "to_add_for_a_free_energy_eV": {"against": "1 bar of F₂ and 0.2 bar of O₂", "100 °C": -0.08}}], "between_the_charges'_forms_in_r²SCAN_Å": {"+1 and −1": 0.1}, "levels_from_the_conduction_edge_eV": {"(+1/−1)": {"r²SCAN": 0.92, "HSE06": 0.76, "DD-PBE0": 0.43, "HISS": 0.49, "HSE06, relaxed": 0.71}}, "stablest_of_these_charges_at_the_conduction_edge,_before_any_hop": {"r²SCAN": "+1", "HSE06": "+1", "DD-PBE0": "+1", "HISS": "+1", "HSE06, relaxed": "+1"}, "those_methods_agree_on_it": true, "formation_energy_of_this_site's_bare_vacancy,_before_any_settling_elsewhere,_by_charge_eV": {"+2": {"r²SCAN": 2.74, "HSE06": 2.86, "DD-PBE0": 3.56, "HISS": 3.79, "HSE06, relaxed": 2.95}, "0": {"r²SCAN": 3.86, "HSE06": 3.74, "DD-PBE0": 3.78, "HISS": 4.22, "HSE06, relaxed": 3.76}}, "energy_of_filling_it_from_½F₂,_with_electrons_at_the_conduction_edge_eV": {"from charge 0 to +1": {"r²SCAN": -5.32, "HSE06": -5.04, "DD-PBE0": -4.74, "HISS": -5.2, "HSE06, relaxed": -4.99}, "from charge +2 to +1": {"r²SCAN": -4.19, "HSE06": -4.16, "DD-PBE0": -4.52, "HISS": -4.78, "HSE06, relaxed": -4.19}}, "if_it_parts_into_that_vacancy_and_a_distant_ion": {"added_ions_compared_in_this_cell": 2, "formation_energy_of_the_lowest_at_−1_eV": {"r²SCAN": -3.19, "HSE06": -3.11, "DD-PBE0": -3.48, "HISS": -3.76, "HSE06, relaxed": -3.12}, "its_sum_with_the_neutral_vacancy's_eV": {"r²SCAN": 0.67, "HSE06": 0.63, "DD-PBE0": 0.3, "HISS": 0.46, "HSE06, relaxed": 0.63}, "that_sum_over_the_searched_form_at_−1_eV": {"r²SCAN": 0.29, "HSE06": 0.41, "DD-PBE0": 0.4, "HISS": 0.46, "HSE06, relaxed": 0.44}, "level_(+1/−1)_with_that_sum,_from_the_conduction_edge_eV": {"r²SCAN": 1.06, "HSE06": 0.96, "DD-PBE0": 0.63, "HISS": 0.72, "HSE06, relaxed": 0.93}}, "notes": ["At charge −1, in r²SCAN and HSE06, the highest filled level lies over the conduction edge or within 0.3 eV of it, so in a larger cell the band may take its electrons.", "At charge −1, the film doesn't go back once the defect is undone, but in r²SCAN stays 0.74 eV over where it began.", "In r²SCAN, HSE06, DD-PBE0, HISS and relaxed HSE06 it's a shallow donor here, unless the ion can leave its site behind, and this form at −1 is at most metastable."], "note_on_the_runs": "A run of rough relaxations has up to four, with the time of all and the steps of the longest.", "run_times": ["rough r²SCAN relaxations of a search, in our DFT code, 34 runs (162 atoms): 112 to 1,211 s each on 4 vCPUs (AMD EPYC, Intel Xeon).", "relaxations with a learned potential, and not DFT (162 atoms): 6 s on one shared H100.", "r²SCAN relaxation and single point, in our DFT code, 3 runs (162 atoms): 178 to 315 s each on 8 vCPUs (AMD EPYC, Intel Xeon).", "single points in HSE06, DD-PBE0, HISS, with the search for lower states, in our DFT code, 2 runs (162 atoms): 51 to 54 s each on one H100.", "HSE06 relaxation and single point, in our DFT code, 2 runs (162 atoms): 23 to 26 s each on one H100.", "r²SCAN force constants by finite differences, in our DFT code, 3 runs (162 atoms): 150 to 359 s each on 8 vCPUs (AMD EPYC, Intel Xeon).", "the molecule F₂ in each method, with its modes, in our DFT code (2 atoms): 148 s on 8 vCPUs (AMD EPYC).", "the molecule O₂ in each method, in our DFT code (2 atoms): 46 s on one H200.", "rough r²SCAN relaxations of a search, in our DFT code (162 atoms): 7 s on one H200.", "r²SCAN relaxation and single point, in our DFT code (162 atoms): 18 s on one H200.", "single points in HSE06, DD-PBE0, HISS, with the search for lower states, in our DFT code (162 atoms): 35 s on one H200.", "HSE06 relaxation and single point, in our DFT code (162 atoms): 26 s on one H200.", "single points in r²SCAN, HSE06, DD-PBE0, HISS, with the search for lower states, in our DFT code (162 atoms): 97 s on one H200.", "single points in HSE06, with the search for lower states, in our DFT code (162 atoms): 31 s on one H200."]}